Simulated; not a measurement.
{"formula": "MnZrSe4", "space_group": "P2/m", "property": "orbital make-up of the electronic states", "method": {"name": "r²SCAN+rVV10, with Löwdin's projections of the states", "program": "our DFT code", "known_error": "In our tests on 61 crystals, our DFT code and VASP agreed within 0.05 eV on a centre and 1 point on a share nine times in ten, but another choice of orbitals often changes a share by 10 to 60% of itself, and typically moves a centre by 0.1 eV, or by 0.3 for an early metal's d and 0.7 for a metal's p."}, "notes": ["Our DFT code projects the states on free atoms' orbitals, made orthogonal by Löwdin's method, and our own script averages over energy, so counts and shares are approximate.", "A shell's centre is the mean energy of the middle 80% of its filled states, over all its element's atoms, and its marks are the means around their 10% and 90% points. Its count includes its share of the bonds, so a formally empty shell has one too.", "Energies are from the Fermi level, and states are counted down to −12 eV, or −17 for Zr 4d and Se 4p. A shell may have gaps between its marks, so its centre is a mean and needn't be a level. Weight in a distant band can pull a mark far out, and the centre too.", "Densities of states are of both spins, and are converged to about 5%, except beside narrow peaks and in dips. Those at the Fermi level are averaged over about 0.1 eV, so beside a steep edge they take in its tail.", "The rest of the states lies in shells that aren't named, such as most elements' outer s, or in no orbital, as between the atoms. Most metals' empty p shells aren't projected on, so their neighbours' counts and shares take in part of that weight.", "These states are calculated without spin–orbit coupling, which would split Se 4p.", "The remaining notes are on the crystal's structure and ground state.", "r²SCAN+rVV10 can give a metal moments that are too large, or that the real one lacks, and can choose the wrong order."], "caution": "The crystal's structure or ground state is in some doubt; see the notes after the results.", "values": {"filled_shells": {"Mn 3d": {"electrons_per_atom": 5.3, "centre_eV": -3.79, "lower_mark_eV": -5.0, "upper_mark_eV": -2.3}, "Zr 4d": {"electrons_per_atom": 2.7, "centre_eV": null, "lower_mark_eV": null, "upper_mark_eV": -1.7}, "Se 4p": {"electrons_per_atom": 4.5, "centre_eV": -3.02, "lower_mark_eV": -4.9, "upper_mark_eV": -1.2}}, "states_at_the_fermi_level_per_eV_per_atom": 0.054, "mean_states_per_eV_per_atom_in_ranges_from_the_fermi_level": {"−1.5 to 0 eV": 0.37, "−0.3 to 0 eV": 0.062, "0 to 0.3 eV": 0.51, "0 to 1.5 eV": 0.6}, "shares_at_the_fermi_level_percent": {"Se 4p": 56, "Mn 3d": 25, "Zr 4d": 15, "the rest": 4}, "states_at_the_fermi_level_per_eV_per_atom_of_its_element": {"Mn 3d": 0.08, "Zr 4d": 0.05, "Se 4p": 0.046}}, "structure": {"cell": {"a": 6.282, "b": 3.687, "c": 6.054, "beta": 90.74}, "sites": [["Mn", "1a", 0, 0, 0], ["Zr", "1e", 0.5, 0.5, 0], ["Se", "2m", 0.315, 0, 0.7414], ["Se", "2n", 0.1468, 0.5, 0.2411]], "relaxed_in": "r²SCAN+rVV10", "starting_structure": "a calculated one from the Alexandria database"}, "ground_state": {"method": "r²SCAN+rVV10", "program": "our DFT code", "energy_above_hull_meV_per_atom": 79, "magnetic_order": "antiferromagnetic", "kind_of_order_is_decided_in_this_method": false}, "notes_on_the_results": {"notes": ["Part of Zr 4d lies far down, among the s bands, which pull its lower mark down to −10.0 eV, and can pull its centre too, which comes out at −3.56 eV, so neither is given as a value.", "Within 1.5 eV of the Fermi level the density of states, per eV and atom and averaged over about 0.1 eV, is highest (0.95) at +1.30 eV. It stays above half of that from +0.88 to +1.48 eV. Within 1.5 eV of the Fermi level it is lowest (0.039) at −0.05 eV.", "The remaining notes are on the crystal's structure and ground state.", "The magnetic order is undecided, since the lowest states are too close to rank with confidence.", "The ground state's bands, in r²SCAN+rVV10, touch or overlap only slightly, and that functional can close a real gap."]}, "run_times": {"this_property": ["Our DFT code, r²SCAN+rVV10 single point with density of states (12 atoms, 180 k-points, 1,188-point k-mesh for the density of states, spin-polarised): 1.9 min on 16 vCPUs (Intel Xeon)."]}}